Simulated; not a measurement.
{"formula": "BaSr2Al2P4", "space_group": "C2/m", "property": "electric field gradients and quadrupole couplings", "method": {"name": "r²SCAN+rVV10", "program": "dft", "known_error": "In our tests on 74 crystals, 83 quadrupole couplings of various elements lay typically 10% from the measured ones, and within 25% four times in five, though small ones can be far off."}, "notes": ["The gradients are for atoms at rest. Vzz is the tensor's principal value of largest size. A coupling is the size of eQVzz/h, for the isotope's tabulated quadrupole moment Q (Stone, IAEA, INDC(NDS)-0833, 2021). A site's number counts its element's sites in the structure's order."], "caution": "Some of these results are doubtful; see the notes after them.", "values": {"sites": {"Ba": {"Vzz_1e21_V_per_m2": -12.7, "asymmetry": 0.95, "isotope": "137Ba", "quadrupole_coupling_size_MHz": 72.2, "highest_NQR_line_MHz": 41.2}, "Sr": {"Vzz_1e21_V_per_m2": 5.7, "asymmetry": 0.29, "isotope": "87Sr", "quadrupole_coupling_size_MHz": 42.1, "highest_NQR_line_MHz": 6.96}, "Al": {"Vzz_1e21_V_per_m2": -1.76, "asymmetry": 0.02, "Vzz_axis": "towards a neighbouring P", "isotope": "27Al", "quadrupole_coupling_size_MHz": 6.24, "highest_NQR_line_MHz": 1.87}, "P1": {"Vzz_1e21_V_per_m2": -2.38, "asymmetry": 0.8}, "P2": {"Vzz_1e21_V_per_m2": 4.07, "asymmetry": 0.3}}}, "structure": {"cell": {"a": 16.608, "b": 4.011, "c": 8.479, "beta": 119.95}, "sites": [["Ba", "2a", 0, 0, 0], ["Sr", "4i", 0.1148, 0, 0.6508], ["Al", "4i", 0.3286, 0, 0.6201], ["P", "4i", 0.2246, 0, 0.2893], ["P", "4i", 0.4813, 0, 0.689]], "relaxed_in": "r²SCAN+rVV10", "starting_structure": "a calculated one from the Alexandria database"}, "ground_state": {"method": "r²SCAN+rVV10", "program": "dft", "energy_above_hull_meV_per_atom": 120, "magnetic_order": "none"}, "notes_on_the_results": {"notes": ["By Löwdin's projections, Al's p orbital along the axis of Vzz holds 0.63 electrons, and the two across it 0.59 each on average. These counts move charge from anions to cations, so they compare only between sites with like neighbours, and to about 0.03 electron. In our tests an imbalance of under 0.2 electron followed the gradient poorly.", "Where the asymmetry is near 1, Vzz's sign and axis say little.", "The remaining notes are on the crystal's structure and ground state.", "At its size, the gap in r²SCAN+rVV10 is typically 20 to 40% too narrow, by our tests, and can be under half the real one."]}, "run_times": {"this_property": ["r²SCAN+rVV10 single point with electric field gradients (9 atoms, 200 k-points): 8 s on 16 vCPUs (AMD EPYC).", "r²SCAN+rVV10 single point (9 atoms, 200 k-points): 9 s on 16 vCPUs (AMD EPYC).", "Together these used 4.5 vCPU-minutes."]}}